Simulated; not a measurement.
{"formula": "PrMgPt", "space_group": "P-62m", "property": "surface energy and work function", "of": {"face": "(1 1 -2 0)", "terminations": ["Mg, with 2 Pr at 0.23 Å beneath it as cut", "2 Mg, with 3 Pt at 0.90 Å beneath it as cut"]}, "method": {"name": "r²SCAN on a slab", "program": "our DFT code", "known_error": "In our r²SCAN tests, work functions were 0.2 eV too low on average and up to 0.7 (37 faces of 16 crystals), and five elements' mean surface energies within 21% of measurement; compounds' are untested."}, "notes": ["The surface stress is rough: in our test on one face of a metal, it went from 0.8 to 1.9 N/m with the mesh and the thickness.", "The cut breaks 18.4 Pr–Mg (3.36 to 3.43 Å), 9.2 Pr–Pt (3.08 to 3.14 Å) and 7.4 Mg–Pt (2.97 Å) bonds per nm², for the two new faces together.", "The slab's two sides differ, so its energy and stress are their means, and any pair of numbers is in the order of the terminations.", "The slab is bare and stoichiometric. A learned potential (PET-OMat) chose its cut and starting positions, from which r²SCAN relaxed it, with its middle held. A reconstruction may have been missed, and no other thickness was tried.", "The values leave out spin–orbit coupling.", "The remaining notes are on the crystal's structure and ground state.", "Pr is calculated as trivalent, with its 4f electrons held in the core, so their moment and levels are left out. Its PAW file is pslibrary's, regenerated with an added f projector that was set by agreement with VASP.", "The ground state's values with spin–orbit coupling are our DFT code's without it, plus the changes that VASP finds in r²SCAN, since our DFT code can't add it with our PAW files that hold 4f electrons in the core."], "values": {"mean_surface_energy_J_per_m2": 0.99, "work_function_eV": [2.87, 3.38], "mean_tensile_surface_stress_averaged_over_directions_N_per_m": 1.0, "outer_atoms_move_out_from_slab_middle_A": [{"Mg": -0.07}, {"Mg": -0.05}]}, "structure": {"cell": {"a": 7.602, "c": 4.132}, "sites": [["Pr", "3f", 0.4136, 0, 0], ["Mg", "3g", 0.7626, 0, 0.5], ["Pt", "1a", 0, 0, 0], ["Pt", "2d", "1/3", "2/3", 0.5]], "relaxed_in": "r²SCAN", "starting_structure": "a measured one from the Crystallography Open Database", "slab": {"atoms": 27, "thickness_A": 11.4, "surface_cell": {"a": 4.13, "b": 13.17, "gamma": 90.0}}}, "ground_state": {"method": "r²SCAN", "program": "our DFT code", "energy_above_hull_meV_per_atom": 0, "magnetic_order_without_4f_moments": "none"}, "notes_on_the_results": {"notes": ["Another cut of this face gives 1.05 J/m², as the mean of its two sides."]}, "run_times": {"this_property": ["The learned potential PET-OMat, first guess at the structure, which DFT may not use (9 atoms): 8 s on 4 vCPUs (AMD EPYC).", "The learned potential PET-OMat, screening and relaxations of candidate slabs, 3 runs (at most 112 atoms): from 17 s (1 face) to 2.0 min (10 faces) on 16 vCPUs, summing to 2.9 min.", "Our DFT code, r²SCAN relaxation in a fixed cell, 4 runs (cell with vacuum): from 32 s (27 atoms, 25 k-points, 4 steps) to 5.2 min (54 atoms, 18 k-points, 5 steps) on 16 vCPUs (Intel Xeon), summing to 7.3 min.", "Our DFT code, r²SCAN single point, 5 runs: from 44 s (27 atoms, 64 k-points, cell with vacuum) to 4.1 min (54 atoms, 42 k-points, cell with vacuum) on 16 vCPUs (Intel Xeon), summing to 8.5 min.", "Our DFT code, r²SCAN single point, 3 runs (9 atoms): from 51 s (1,024 k-points) to 2.9 min (1,260 k-points) on 4 vCPUs (Intel Xeon), summing to 6.0 min.", "Together these used 5.4 vCPU-hours.", "These runs were for 4 cuts of its faces together."]}}